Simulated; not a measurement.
{"formula": "Ga2O3", "space_group": "R-3c", "property": "electric field gradients and quadrupole couplings", "method": {"name": "r²SCAN", "program": "dft", "known_error": "In our tests on 74 crystals, 83 quadrupole couplings of various elements lay typically 10% from the measured ones, and within 25% four times in five, though small ones can be far off."}, "notes": ["The gradients are for atoms at rest. Vzz is the tensor's principal value of largest size. A coupling is the size of eQVzz/h, for the isotope's tabulated quadrupole moment Q (Stone, IAEA, INDC(NDS)-0833, 2021).", "The remaining notes are on the crystal's structure and ground state.", "The measured crystal that matches it was made under high pressure, and may be only metastable at normal pressure.", "A real form can lie above another if it is made at high pressure or temperature. DFT can also misrank two forms, as r²SCAN puts rutile above anatase, and hcp Co above bcc.", "The gap in r²SCAN is typically 20 to 30% too narrow, by our tests."], "caution": "The crystal's structure or ground state is in some doubt; see the notes after the results.", "structure": {"cell": {"a": 4.984, "c": 13.443}, "sites": [["Ga", "12c", 0, 0, 0.1446], ["O", "18e", 0.3036, 0, 0.25]], "relaxed_in": "r²SCAN", "starting_structure": "a measured one from the Crystallography Open Database"}, "values": {"sites": {"Ga": {"Vzz_1e21_V_per_m2": 2.62, "asymmetry": 0.0, "Vzz_axis": "along c", "isotope": "69Ga", "quadrupole_coupling_size_MHz": 10.8, "highest_NQR_line_MHz": 5.41}, "O": {"Vzz_1e21_V_per_m2": -5.18, "asymmetry": 0.61, "isotope": "17O", "quadrupole_coupling_size_MHz": 3.21, "highest_NQR_line_MHz": 0.904}}}, "measured": ["Measured on Ga2O3 (C2/m): quadrupole coupling 17.4 MHz (for Ga, for ⁶⁹Ga at the four-coordinate site, the larger coupling, by solid-state NMR, on a powder)."], "ground_state": {"method": "r²SCAN", "program": "dft", "energy_above_hull_meV_per_atom": 18, "magnetic_order": "none"}, "notes_on_the_results": {"notes": ["By Löwdin's projections, Ga's p orbital along the axis of Vzz holds 0.41 electrons, and the two across it 0.42 each on average. These counts move charge from anions to cations, so they compare only between sites with like neighbours, and to about 0.03 electron. So small an imbalance says little about the gradient.", "The remaining notes are on the crystal's structure and ground state.", "The crystal lies 18 meV per atom above another structure of this formula, a measured one (COD 2004987) in space group C2/m."]}, "run_times": {"this_property": ["r²SCAN single point with electric field gradients (10 atoms, 432 k-points): 3 s on 4 vCPUs (AMD EPYC).", "r²SCAN single point (10 atoms, 432 k-points): 4 s on 4 vCPUs (AMD EPYC).", "Together these used 28 vCPU-seconds."]}}